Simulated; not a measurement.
{"fragment": "WF6", "formula": "WF6", "covered_by": "N(CH3)2*, 4 in the cell, or 3.2 a nm²", "face": "tetragonal WSi₂(112)", "about": "Part of a network of reactions for the thermal atomic layer deposition of WSi2 on itself. The slab was cut from the crystal at rev-vdW-DF2's lattice (a = 3.226, c = 7.858 Å), and is 8.4 Å thick, with its lowest 57% of atoms held and Si outermost. In rev-vdW-DF2 it had the lowest surface energy of 19 endings of 9 low-index faces that aren't polar, each in its smallest cell, at chemical potentials midway between those of the film's equilibria with its two neighbouring solids. In rev-vdW-DF2's tests of this slab with Cl, CO and an adatom, a finer k-mesh than the energies' moved an energy of adsorption by up to 0.005 eV (0.3%), a wider cell (where the site was the same) by 0.04 eV (2.4%), and more held layers by 0.09 eV (5.5%), where the percentages are of those energies' mean size. Its outer atoms shift off their symmetric places, in patterns that lie within 0.02 eV a cell of one another. The film is taken to be this form of the crystal, though it may grow in another, or be amorphous.", "method": "Plane-wave PAW DFT in our DFT code. rev-vdW-DF2 made the structures and vibrations, from starts that learned potentials proposed, and r²SCAN+rVV10, optB88-vdW and RPBE are single points on those structures. optB88-vdW is close kin to rev-vdW-DF2, so their agreement shows little. RPBE has no dispersion, so it binds large fragments too weakly, to the slab and to each other. A star marks what is adsorbed. Energies are electronic, with no zero-point energy unless they say so. PET-MAD ran with D3 dispersion. The slab is W24Si60, with its lowest 48 atoms held, in a cell of 1.24 nm² by 27.5 Å, with a dipole correction. Its k-mesh is 2×2 shifted for structures and 3×3 for energies, which are extrapolated from a Gaussian smearing of 0.2 eV. Each energy had a search for lower electronic states. rev-vdW-DF2's also tested for a magnet, and the other methods have spin only where it found one. In a bond or a structure the slab's atoms are marked (s) and the layer's (l), and z is from the slab's highest atom under the layer alone. Atoms count as bonded within 1.22 times the sum of their covalent radii plus 0.1 Å, and hollows of different stacking aren't told apart. Wavenumbers are with the slab held still, so by the reduced mass the stretch of a bond to one of its atoms is too low, by up to about half where that atom is much the lighter. The layer is held still too, so the stretch of a heavy atom's bond to one of its light atoms can be several times too low. The layer's copies are spectators, and whatever the equation names is added to them. Every structure has that same count, which stay whole on the slab but are arranged anew, and its energy is taken against the layer alone, as its own search arranged it, which needn't be the lowest way. What is added can squeeze the spectators into the rest of a small cell, which can cost more than on a wide face at this coverage. Only a metal atom that is added, bare or in a complex, may bond to spectators, and not if one of its ligands is their like. Any other bond to one counts as another species, and so as another step. Whether such a layer would form, or last at a process's temperature, isn't tested here.", "the_layer_alone_in_rev-vdW-DF2": {"copies_by_their_bonds": {"N to 1 Si": 4}}, "known_errors": ["Against 9 binding energies of H, O and small molecules on Ru, Rh and Ir, derived from measurements, the mean absolute error was 0.33 eV (29% of the mean size) in rev-vdW-DF2, 0.49 (43%) in r²SCAN+rVV10, 0.33 (29%) in optB88-vdW and 0.29 (25%) in RPBE. In rev-vdW-DF2, all of them were too strong. RPBE's error is mostly that of NH₃ and two alkanes, which it binds too weakly or not at all. In rev-vdW-DF2, 7 differences between them of over 0.2 eV (0.61 on average) were 25% off, and 100% had the right sign. So rev-vdW-DF2 missed our pass mark (0.2 eV and 25%, with differences under 50% off and 85% right in sign). Trends between faces are barely tested. No measured case had a halogen, a precursor or a large ligand, or was on Mo or a compound.", "In all 26 whole reactions that were checked against tabulated enthalpies (of metal halides, carbonyls and RuO₄), all four methods put the way from the gaseous precursor to the film too far uphill, by a mean 1.6 to 1.9 eV a molecule (47% to 57% of the mean size). Their spread doesn't show this error, and how it's shared among the steps is unknown.", "That check is of clean faces. Among spectators only two values were checked, water's binding among O on Ru and CO's barrier to burning among O on Rh (with 0.44 of a layer, against the measured 0.5), and the mean absolute error was 0.18 eV (20% of the mean size) in rev-vdW-DF2, 0.33 (37%) in r²SCAN+rVV10, 0.18 (21%) in optB88-vdW and 0.27 (30%) in RPBE. These are too few for a pass.", "A lower arrangement may exist. A fragment that is no step's reactant has seldom had such a start.", "Of 161 random states and tops on covered faces, a search twice as long from another seed found one lower by over 0.1 eV for 29 (18%), by 1.12 eV at most, and only a higher one for 25. It found one for 1 of the 2 that had none.", "In 14 random cases with no spin in the narrower cells, VASP's r²SCAN+rVV10 gave the saddles' heights over their two ends within 0.008 eV of this program's on average (1.0% of their mean size), and 0.04 eV at worst."], "search": "The learned potential PET-MAD relaxed 56 starts, and then 72 changes to the lowest. The starts brought the free molecule down onto the layer or into a hole in it, or took its poses from the clean face, so a lower form may lie behind a barrier. Some were set aside, as it broke up (1 start). Another learned potential relaxed the lowest again. DFT relaxed 6 of the proposed structures.", "reaction": "WF6(g) → WF6*", "its_energy_eV": {"covered": {"rev-vdW-DF2": -1.0, "r²SCAN+rVV10": -1.45, "optB88-vdW": -1.28, "RPBE": 0.14, "range": "1.59 eV, 164% of their mean size (0.45 eV without RPBE)", "signs": "differ, but only by RPBE's"}, "clean": {"rev-vdW-DF2": -0.97, "r²SCAN+rVV10": -1.44, "optB88-vdW": -1.13, "RPBE": -0.26}}, "rise_from_the_clean_face_eV": {"rev-vdW-DF2": -0.03, "r²SCAN+rVV10": -0.01, "optB88-vdW": -0.15, "RPBE": 0.4, "range": "0.55 eV, 373% of their mean size (0.14 eV without RPBE)", "signs": "differ, but only by RPBE's"}, "entrance": "PET-MAD pressed the molecule through the layer onto the slab and lifted it off in several ways, and DFT relaxed only the highest point of the lowest one or two, with the height of its centre held and springs that keep its bonds from stretching far, which can raise it. A point whose layer then moved by over 0.8 Å is passed over, so the easiest way in may be lower. It lay 5.9 Å from the slab, and at -0.32 eV against the free molecule in rev-vdW-DF2. So no clear barrier over the gas was seen, but the potential may hide one further in. The layer moved by up to 0.4 Å in that relaxation, so a point further in may lie higher.", "in_rev-vdW-DF2": {"bonded": "F to 1 Si (×2)", "bonded_on_the_clean_face": "F to 1 Si (×2)", "bonds_to_the_slab_Å": {"F5–Si(s)": [1.77], "F7–Si(s)": [1.77]}, "own_bonds_Å": {"W1–F2": 1.88, "W1–F3": 1.88, "W1–F4": 1.88, "W1–F5": 2.21, "W1–F6": 1.87, "W1–F7": 2.21}, "bader_charge_e": -1.48, "bader_charges_e": {"W1": 2.69, "F2": -0.63, "F3": -0.6, "F4": -0.6, "F5": -0.85, "F6": -0.64, "F7": -0.85}, "work_function_eV": {"the_layer_alone": 3.76, "with_it": 4.43}, "moment_of_the_cell_μB": 1.4, "to_the_nearest_spectators_Å": ["F2–H(l) 2.45", "F5–H(l) 2.47", "F6–H(l) 2.51"], "structure_Å": "W1 0.00 0.00 2.79; F2 -1.32 -1.30 2.50; F3 -0.87 1.02 4.11; F4 1.02 -0.87 4.11; F5 1.27 -1.37 1.62; F6 1.26 1.25 2.18; F7 -1.38 1.26 1.62; Si(s) 1.54 -1.51 -0.13; Si(s) -1.50 1.51 -0.14; H(l) -3.19 -2.81 2.97; H(l) 0.13 -3.55 1.89; H(l) 3.47 0.21 2.75"}, "run_times": ["a search for a fragment's layers with the learned potential PET-MAD (165 atoms): 5,395 s on 16 vCPUs (AMD EPYC).", "anneals by molecular dynamics, and relaxations with a learned potential, and not DFT (120 atoms): 59 s on one shared H100.", "relaxations with a learned potential, and not DFT, 2 runs (120 to 127 atoms): 2 s each on one shared H100.", "rev-vdW-DF2 relaxation of a slab in our DFT code, 11 runs (120 to 127 atoms): 230 to 999 s each on 16 vCPUs (AMD EPYC, Intel Xeon).", "rev-vdW-DF2 single point on a slab in our DFT code, with a search for lower electronic states, 5 runs (120 atoms): 23 to 436 s each on 16 vCPUs (AMD EPYC, Intel Xeon).", "a search for a fragment's poses with the learned potential PET-MAD (91 atoms): 800 s on 16 vCPUs (AMD EPYC).", "a search for a fragment's poses among spectators with the learned potential PET-MAD (127 atoms): 1,544 s on 16 vCPUs (AMD EPYC).", "r²SCAN+rVV10 single point on a slab in our DFT code, with a search for lower electronic states, 2 runs (120 atoms): 237 to 355 s each on 16 vCPUs (Intel Xeon).", "optB88-vdW single point on a slab in our DFT code, with a search for lower electronic states, 2 runs (120 atoms): 84 to 110 s each on 16 vCPUs (Intel Xeon).", "RPBE single point on a slab in our DFT code, with a search for lower electronic states, 2 runs (120 atoms): 39 to 40 s each on 16 vCPUs (AMD EPYC).", "rev-vdW-DF2 single point on a slab in our DFT code, with a search for lower electronic states, 2 runs (127 atoms): 228 to 591 s each on 32 vCPUs (AMD EPYC, Intel Xeon).", "rev-vdW-DF2 force constants of an adsorbate by finite differences in our DFT code, 2 runs (127 atoms): 376 to 811 s each on 16 vCPUs (AMD EPYC, Intel Xeon).", "r²SCAN+rVV10 single point on a slab in our DFT code, with a search for lower electronic states, 2 runs (127 atoms): 415 to 1,021 s each on 32 vCPUs (Intel Xeon).", "optB88-vdW single point on a slab in our DFT code, with a search for lower electronic states, 2 runs (127 atoms): 179 to 425 s each on 32 vCPUs (AMD EPYC, Intel Xeon).", "RPBE single point on a slab in our DFT code, with a search for lower electronic states, 2 runs (127 atoms): 117 to 136 s each on 32 vCPUs (AMD EPYC).", "rev-vdW-DF2 relaxation with a molecule's height held in our DFT code, with the learned potential PET-MAD choosing the steps, 2 runs (127 atoms): 434 to 771 s each on 16 vCPUs (AMD EPYC)."]}